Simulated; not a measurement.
{"formula": "SnWO4", "space_group": "P2_1/c", "property": "lattice thermal conductivity", "of": {"temperature_K": 600}, "method": {"name": "the phonons' Boltzmann equation with three-phonon, four-phonon and isotope scattering, and wave-like tunnelling between branches, on forces from r²SCAN", "program": "The DFT code, phono3py 4.13 and FourPhonon 1.3, with our own scripts for the force constants", "known_error": "In our tests near 300 K, some in PBEsol, crystals that were too anharmonic for this method or had imaginary modes came out at 0.3 to 4 times the measured value."}, "notes": ["The crystal is taken as perfectly ordered, and any mixing of its elements on one kind of site, as in a solid solution, would usually lower the conductivity, and greatly if their masses differ widely.", "Wavevectors q are in the reciprocal axes of the conventional cell.", "The values leave out spin–orbit coupling.", "The remaining notes are on the crystal's structure and ground state.", "The gap in r²SCAN is typically 20 to 30% too narrow, by our tests."], "caution": "Some of these results are doubtful; see the notes after them.", "values": {"conductivity_W_per_m_K": null}, "structure": {"cell": {"a": 5.467, "b": 4.932, "c": 13.456, "beta": 104.78}, "sites": [["Sn", "4e", 0.1793, 0.2396, 0.1568], ["W", "4e", 0.3775, 0.2427, 0.9253], ["O", "4e", 0.0769, 0.1072, 0.371], ["O", "4e", 0.2753, 0.5471, 0.4927], ["O", "4e", 0.4032, 0.0558, 0.5701], ["O", "4e", 0.4225, 0.0958, 0.8082]], "relaxed_in": "r²SCAN", "starting_structure": "a guess, made by putting other elements into another crystal's structure, and relaxing or resizing it with learned potentials"}, "ground_state": {"method": "r²SCAN", "program": "dft", "energy_above_hull_meV_per_atom": 26, "magnetic_order": "none"}, "notes_on_the_results": {"notes": ["The conductivity isn't settled, since at 600 K the calculated widths of its phonons are on average 9.0% of their frequencies, and we trust this perturbation theory only up to 8%. The fitted force constants give no imaginary phonon.", "The solution itself came to 1.06 W/(m K), as a mean over directions. That and the figures below may be far off, and count as no values. In our tests, crystals that were too anharmonic mostly came out at 0.4 to 0.9 times their measured conductivities, but CuI at 4 times. The force constants were fitted to the forces in 70 randomly displaced supercells, with Born charges found by perturbation theory with r²SCAN.", "By direction, the solution came to 0.94 W/(m K) along a, 1.22 along b and 1.00 along c.", "The heat capacity is 2.62 MJ/(m³ K). In displacements as large as classical thermal motion's, the cubic forces are 21% of the harmonic ones. The strongest bonds set that figure, which says little of a loosely held atom. Over all the modes, most of which carry little heat, the phonons' widths are on average 9.0% of their frequencies. Four-phonon collisions make 26% of the scattering of those that carry the heat.", "Half of the heat is carried by phonons below 38 cm⁻¹, and nine tenths below 375, in a spectrum that reaches 889 and whose widest gap runs from 510 to 570. Half is carried by free paths of over 6.8 nm, in modes that hold 0.72% of the heat capacity. Half is carried by phonons that are faster than 1.8 km/s, and half by those that live longer than 4.0 ps. These medians follow whichever modes still carry the heat, so more scattering can raise them.", "By frequency, in steps of 100 cm⁻¹ from zero, the shares of the heat are 78, 5, 4, 4, 2, 1 and 2%, with 4% above 700. By branch, counted from the lowest at each wavevector, the first 6 carry 20, 20, 13, 11, 7 and 2%, and the other 66 together 28%.", "These are the 8 modes with the largest shares of the heat on this mesh of 243 wavevectors, each with its number of equivalent wavevectors, its frequency, speed and lifetime, and their joint share: branch 3 at q = (0, 1/9, 0), ×2, 31 cm⁻¹, 3.8 km/s, 12 ps, 5.4%; branch 4 at q = (1/9, 0, −1/3), ×2, 33 cm⁻¹, 3.4 km/s, 11 ps, 4.6%; branch 5 at q = (0, 0, 1/3), ×2, 36 cm⁻¹, 3.6 km/s, 5.1 ps, 2.5%; branch 2 at q = (0, 0, 1/3), ×2, 17 cm⁻¹, 1.9 km/s, 18 ps, 2.5%; branch 2 at q = (1/9, 1/9, 0), ×4, 20 cm⁻¹, 1.8 km/s, 14 ps, 2.4%; branch 5 at q = (0, 1/9, 1/3), ×4, 45 cm⁻¹, 3.2 km/s, 4.0 ps, 2.4%; branch 3 at q = (1/9, 0, 0), ×2, 21 cm⁻¹, 2.9 km/s, 9.4 ps, 2.3%; branch 2 at q = (1/9, 0, −1/3), ×2, 20 cm⁻¹, 2.1 km/s, 14 ps, 2.1%. The modes nearest Γ also stand for the longer waves that the mesh misses, so their shares, and those of the lowest frequencies, depend on the mesh. The four-phonon rates are sampled at random, so the lifetime and share of a mode that is scattered mostly that way can be far off.", "It would be 22% higher without four-phonon scattering, the same with one isotope of each element, and the same by relaxation times, which treat every collision as resisting the flow. Tunnelling between modes gives 48% of it, or 0.51 W/(m K), which is left out of the shares of the heat above. Our own correction for the longest sound waves, which phono3py's mesh samples poorly, gives 9% of the conductivity. In grains of 100 nm, whose walls scatter every phonon, it is 0.99 W/(m K), or 93% as much. That includes 0.51 W/(m K) of tunnelling, which was calculated again with the walls' scattering added to the modes' widths. Of the heat in those grains, tunnelling aside, half is carried below 42 cm⁻¹ and nine tenths below 404, and the lowest three branches carry 49%. With tunnelling, the conductivity within such a grain is 0.89 W/(m K) along a, 1.14 along b and 0.92 along c. Tunnelling isn't calculated again for the mean values without four-phonon scattering and with one isotope of each element, but is held at 0.51 W/(m K).", "By the fitted force constants, the lowest optical mode at Γ is 36 cm⁻¹, moving the atoms mostly along b, with 57% of its kinetic energy on W, 26% on Sn and 17% on O; and the lowest mode of the waves that double the cell, at q = (0, 0, 1/2), is 20 cm⁻¹, moving the atoms mostly along a, with 50% of its kinetic energy on W, 33% on Sn and 17% on O. Under 40 cm⁻¹ the fit can be off by tens of cm⁻¹, and can hide a weak instability. A mode can be low because its atoms are heavy, so these shares needn't show which atom is held most loosely.", "At 600 K its phonons are strongly damped. Heat then also shifts their frequencies, which is left out, and can change the value by a third or more.", "A separate calculation of its harmonic spectrum, by frozen waves, found no imaginary mode at its own wavevectors.", "The remaining notes are on the crystal's structure and ground state.", "Another structure of this formula, a measured one (COD 9007595) in space group Pnna, lies 24 meV per atom below the crystal."]}, "run_times": {"this_property": ["Drawing of randomly displaced supercells: 2 s on 4 vCPUs (AMD EPYC).", "r²SCAN single point, 72 runs: from 5 s (72 atoms, 4 k-points) to 48 s (120 atoms, 2×2×2 k-mesh) on 16 vCPUs, summing to 16 min.", "r²SCAN single point, 2 runs (72 atoms, 3 k-points): 24 s each on 4 vCPUs (Intel Xeon).", "r²SCAN DFPT permittivity and Born charges with their ground state (24 atoms, 50 k-points, further k-points of its own for the field's response): 40 s on 16 vCPUs (Intel Xeon).", "phono3py and FourPhonon, phonon Boltzmann transport with three-phonon scattering and randomly sampled four-phonon processes, after a fit of force constants to given forces (24 atoms, 243 three-phonon q-points): 7.5 min on 16 vCPUs (AMD EPYC).", "Together these used 6.5 vCPU-hours."]}}